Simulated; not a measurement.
{"formula": "Ba3InSb3", "space_group": "Cmce", "property": "Mössbauer parameters", "of": {"nucleus": "121Sb"}, "method": {"name": "r²SCAN+rVV10", "program": "dft", "known_error": "In our tests its isomer shifts missed 16 measured ones by 0.5 mm/s on average, and its quadrupole couplings missed 83 measured ones of various elements, three of them Sb's, by 10% in the median."}, "notes": ["The parameters are for atoms at rest. Velocities are for the γ ray of 37.13 keV. The coupling is eQVzz, for the ground level's tabulated quadrupole moment Q of −543 mb (Stone, IAEA, INDC(NDS)-0833, 2021). A site's number counts its element's sites in the structure's order.", "The isomer shift is against InSb, from the density at the nucleus by a straight line that is fitted to the measured shifts of 16 sites. In our tests that line put InSb itself at +0.47 mm/s, and not at zero. How well it ranks similar crystals hasn't been tested.", "Spin–orbit coupling is left out, which can move the gradients at and beside In and Sb. In our tests it moved some heavy elements' by next to nothing, and Bi's in Bi₂Se₃ by over half.", "The remaining notes are on the crystal's structure and ground state.", "The ground state's band edges weren't searched for again with spin–orbit coupling, so its gap with that may be too wide. The ground state's two gaps alone don't show whether spin–orbit coupling has inverted the bands.", "With spin–orbit coupling a gap in r²SCAN+rVV10 is usually too narrow, unless the bands are inverted, so it needn't be nearer the real one than the gap without."], "caution": "The crystal's structure or ground state is in some doubt; see the notes after the results.", "values": {"sites": {"Sb1": {"isomer_shift_mm_per_s": 0.61, "quadrupole_coupling_mm_per_s": 10.22, "Vzz_1e21_V_per_m2": -23.3, "asymmetry": 0.35, "Vzz_axis": "at 90° to its shortest bond (to In)"}, "Sb2": {"isomer_shift_mm_per_s": 0.79, "quadrupole_coupling_mm_per_s": -11.48, "Vzz_1e21_V_per_m2": 26.2, "asymmetry": 0.17, "Vzz_axis": "towards a neighbouring In"}}, "mean_isomer_shift_mm_per_s": 0.73}, "structure": {"cell": {"a": 21.546, "b": 7.298, "c": 14.285}, "sites": [["Ba", "8f", 0, 0.1905, 0.1455], ["Ba", "16g", 0.1753, 0.1972, 0.8707], ["In", "8d", 0.4127, 0, 0], ["Sb", "8f", 0, 0.2144, 0.3924], ["Sb", "16g", 0.1615, 0.2138, 0.6239]], "relaxed_in": "r²SCAN+rVV10", "starting_structure": "a calculated one from the Alexandria database"}, "ground_state": {"method": "r²SCAN+rVV10", "program": "dft", "energy_above_hull_meV_per_atom": 0, "magnetic_order": "none"}, "notes_on_the_results": {"notes": ["By Löwdin's projections, Sb1's valence shell holds 1.53 s and 3.80 p electrons, of which the p orbital along the axis of Vzz holds 1.46 electrons, and the two across it 1.17 each on average; Sb2's valence shell holds 1.54 s and 3.92 p electrons, of which the p orbital along the axis of Vzz holds 1.09 electrons, and the two across it 1.41 each on average. These counts move charge from anions to cations, so they compare only between sites with like neighbours, and to about 0.03 electron. In our tests such counts followed large changes of a gradient, but not always those of about 10%. In a few test crystals an s electron was worth about −19 mm/s of shift, and a p electron +1.", "The remaining notes are on the crystal's structure and ground state.", "In r²SCAN+rVV10, a gap as narrow as this crystal's is often half the real one, or less."]}, "run_times": {"this_property": ["r²SCAN+rVV10 single point with electric field gradients (28 atoms, 45 k-points): 29 s on 16 vCPUs (AMD EPYC).", "r²SCAN+rVV10 single point (28 atoms, 45 k-points): 39 s on 16 vCPUs (AMD EPYC).", "Together these used 18 vCPU-minutes."]}}